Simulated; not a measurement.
{"formula": "NaCaB5O6(OH)6·5H2O", "space_group": "P-1", "property": "the elastic constants, and the bulk, shear and Young's moduli", "method": {"name": "small strains, starting from the crystal as relaxed in optB86b-vdW", "program": "VASP 6.6.1", "run_in": "optB86b-vdW", "as_run": ["VASP strained the relaxed crystal, in optB86b-vdW."], "in_general": "The cell is strained slightly along each independent direction, its atoms are relaxed, and the elastic constants are read from the stresses, in the ground state's own method and magnetic order. The moduli are Hill's means for a dense polycrystal at 0 K. They say how a perfect crystal gives at first, and nothing of when it yields or breaks. Our DFT code, VASP or ABINIT gives the forces and stresses, and our own scripts fit the constants to them. Outside our DFT code they also relax the atoms, and they correct VASP's stress for its cutoff."}, "notes": ["VASP strained the relaxed crystal, in optB86b-vdW."], "structure": {"cell": {"a": 6.594, "b": 8.704, "c": 12.764, "alpha": 105.29, "beta": 90.49, "gamma": 108.26}, "sites": [["Na", "2i", 0.2468, 0.4755, 0.0003], ["Ca", "2i", 0.2993, 0.1431, 0.5258], ["H", "2i", 0.0316, 0.7871, 0.5552], ["H", "2i", 0.0938, 0.5857, 0.8409], ["H", "2i", 0.0646, 0.0841, 0.7075], ["H", "2i", 0.0951, 0.0973, 0.9195], ["H", "2i", 0.127, 0.1463, 0.1072], ["H", "2i", 0.118, 0.4034, 0.328], ["H", "2i", 0.1297, 0.8243, 0.8181], ["H", "2i", 0.1769, 0.4337, 0.6308], ["H", "2i", 0.2971, 0.0753, 0.7294], ["H", "2i", 0.3368, 0.1859, 0.9722], ["H", "2i", 0.2912, 0.5825, 0.4926], ["H", "2i", 0.3237, 0.8044, 0.0914], ["H", "2i", 0.33, 0.8013, 0.9639], ["H", "2i", 0.4252, 0.5353, 0.645], ["H", "2i", 0.3924, 0.3594, 0.8011], ["H", "2i", 0.4914, 0.4453, 0.1812], ["B", "2i", 0.1041, 0.647, 0.2281], ["B", "2i", 0.2228, 0.7636, 0.4289], ["B", "2i", 0.2091, 0.1883, 0.2752], ["B", "2i", 0.3335, 0.947, 0.2994], ["B", "2i", 0.4271, 0.8241, 0.7699], ["O", "2i", 0.0025, 0.4854, 0.8624], ["O", "2i", 0.0617, 0.1109, 0.1708], ["O", "2i", 0.075, 0.8411, 0.4956], ["O", "2i", 0.0947, 0.6237, 0.331], ["O", "2i", 0.1406, 0.3128, 0.3536], ["O", "2i", 0.1872, 0.1883, 0.9815], ["O", "2i", 0.2126, 0.7966, 0.2087], ["O", "2i", 0.2067, 0.0607, 0.3307], ["O", "2i", 0.22, 0.149, 0.7113], ["O", "2i", 0.2416, 0.7635, 0.8178], ["O", "2i", 0.3134, 0.4353, 0.5986], ["O", "2i", 0.3444, 0.7018, 0.4949], ["O", "2i", 0.3831, 0.8969, 0.3945], ["O", "2i", 0.3949, 0.7752, 0.0237], ["O", "2i", 0.4314, 0.2656, 0.2435], ["O", "2i", 0.4637, 0.9705, 0.742], ["O", "2i", 0.484, 0.4637, 0.8547]], "relaxed_in": "optB86b-vdW", "starting_structure": "a measured one from the Crystallography Open Database"}, "values": {"bulk_modulus_in_GPa": 41, "shear_modulus_in_GPa": 20, "Young's_modulus_in_GPa": 51}, "notes_on_the_results": {"notes": ["Elastic constants in GPa (atoms relaxed under strains of about 1%, x along a and y in the plane of a and b): C₁₁ = 83.6, C₁₂ = 19.8, C₁₃ = 22.5, C₂₂ = 90.2, C₂₃ = 27.2, C₃₃ = 68.0, C₄₄ = 19.3, C₅₅ = 15.2, C₆₆ = 13.9, C₁₄ = 1.1, C₁₅ = 0.1, C₁₆ = 4.3, C₂₄ = −6.7, C₂₅ = 1.2, C₂₆ = 6.8, C₃₄ = −1.6, C₃₅ = −0.2, C₃₆ = 2.9, C₄₅ = 4.1, C₄₆ = 0.6, C₅₆ = −0.5.", "A polycrystal, by Hill's mean: bulk modulus 41.2 GPa, shear modulus 19.6 GPa, Young's modulus 50.8 GPa, Poisson's ratio 0.29."]}, "run_times": {"this_calculation": ["The learned potential PET-OMat, finite-difference Hessian to precondition DFT's relaxation, 13 runs (80 atoms): 45 to 77 s each on 4 vCPUs, summing to 14 min.", "VASP, optB86b-vdW relaxation in a fixed cell for the elastic constants, 13 runs (80 atoms, 30 k-points): from 17 min (2 steps) to 64 min (7 steps) on 32 vCPUs, summing to 9.3 h.", "Together these used 298 vCPU-hours."]}}